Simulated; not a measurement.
{"formula": "Co3B", "space_group": "Cmcm", "property": "orbital make-up of the electronic states", "method": {"name": "r²SCAN, with Löwdin's projections of the states", "program": "our DFT code", "known_error": "In our tests on 61 crystals, our DFT code and VASP agreed within 0.05 eV on a centre and 1 point on a share nine times in ten, but another choice of orbitals often changes a share by 10 to 60% of itself, and typically moves a centre by 0.1 eV, or by 0.3 for an early metal's d and 0.7 for a metal's p."}, "notes": ["Our DFT code projects the states on free atoms' orbitals, made orthogonal by Löwdin's method, and our own script averages over energy, so counts and shares are approximate.", "A shell's centre is the mean energy of the middle 80% of its filled states, over all its element's atoms, and its marks are the means around their 10% and 90% points. Its count includes its share of the bonds, so a formally empty shell has one too.", "Energies are from the Fermi level, and states are counted down to −12 eV, or −17 for B 2p. A shell may have gaps between its marks, so its centre is a mean and needn't be a level. Weight in a distant band can pull a mark far out, and the centre too.", "Densities of states are of both spins, and are converged to about 5%, except beside narrow peaks and in dips. Those at the Fermi level are averaged over about 0.1 eV, so beside a steep edge they take in its tail.", "The rest of the states lies in shells that aren't named, such as most elements' outer s, or in no orbital, as between the atoms. Most metals' empty p shells aren't projected on, so their neighbours' counts and shares take in part of that weight.", "The remaining notes are on the crystal's structure and ground state.", "r²SCAN puts the magnetic metals Cr, Fe and Co too low in energy beside many of their compounds, so one that has been made can seem unstable, most of all where that element is among its competing phases.", "r²SCAN can give a metal moments that are too large, or that the real one lacks, and can choose the wrong order."], "structure": {"cell": {"a": 2.686, "b": 8.27, "c": 6.615}, "sites": [["Co", "4c", 0, 0.0712, 0.25], ["Co", "8f", 0, 0.3639, 0.0601], ["B", "4c", 0, 0.7596, 0.25]], "relaxed_in": "r²SCAN", "starting_structure": "a calculated one from the Alexandria database"}, "values": {"filled_shells": {"Co 3d": {"electrons_per_atom": 7.8, "centre_eV": -2.78, "lower_mark_eV": -5.2, "upper_mark_eV": -0.8}, "B 2p": {"electrons_per_atom": 2.8, "centre_eV": -5.05, "lower_mark_eV": -7.6, "upper_mark_eV": -2.0}}, "states_at_the_fermi_level_per_eV_per_atom": 0.8, "mean_states_per_eV_per_atom_in_ranges_from_the_fermi_level": {"−1.5 to 0 eV": 0.87, "−0.3 to 0 eV": 0.9, "0 to 0.3 eV": 0.72, "0 to 1.5 eV": 0.79}, "shares_at_the_fermi_level_percent": {"Co 3d": 89, "B 2p": 5, "the rest": 6}, "states_at_the_fermi_level_per_eV_per_atom_of_its_element": {"Co 3d": 0.94, "B 2p": 0.16}}, "ground_state": {"method": "r²SCAN", "program": "our DFT code", "energy_above_hull_meV_per_atom": 44, "magnetic_order": "ferromagnetic"}, "notes_on_the_results": {"notes": ["Within 1.5 eV of the Fermi level the density of states, per eV and atom and averaged over about 0.1 eV, is highest (1.62) at the lower end of that range. Within 1.5 eV of the Fermi level it is lowest (0.42) at the upper end of that range.", "The remaining notes are on the crystal's structure and ground state.", "Another structure of this formula, a measured one (COD 1008999) in space group Pnma, lies 8 meV per atom below the crystal."]}, "run_times": {"this_property": ["Our DFT code, r²SCAN single point with density of states (8 atoms, 1,176 k-points, 6,760-point k-mesh for the density of states, spin-polarised): 81 s on 16 vCPUs (AMD EPYC)."]}}